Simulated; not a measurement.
{"formula": "In2Te3", "space_group": "I4_1md", "property": "point defect", "of": {"defect": "N on Te's site", "site": ["Te", "8b", 0, 0.2385, 0.2251]}, "method": {"name": "r²SCAN+rVV10 supercell at one k-point, searched from several starting structures in PBEsol, corrected for its size, and set against HSE06's band edges", "program": "VASP 6.6.1, with our DFT code for the band edges and the permittivity, and pydefect 0.10.1 for the correction", "known_error": "Twenty-four acceptors' levels were 0.26 eV from measured ones on average, and mostly too deep; formation energies were 0.5 eV off for Schottky and Frenkel pairs, nearly all in halides, and a like calculation of neutral oxygen vacancies was 0.8 eV off."}, "notes": ["Charges from +1 to −1 were calculated, in a supercell of 50 atoms whose images lie 12.4 Å apart. There, at one mean-value k-point, away from Γ, VASP relaxed eleven defect structures with PBEsol, and then, with r²SCAN+rVV10, the best at each charge that the defect held. A relaxation stops, often at its first step in the second functional, once it is predicted to gain under 4 meV more in the first or 8 meV in the second, and that gain is counted. One that runs out of steps may have up to 50 meV left. The size correction (after Kumagai and Oba) uses a static permittivity of 8.1 to 9.8 by axis. Of two sites it is on the one that is lowest at a charge of −1, by 1.20 eV in PBEsol. Its other charges were started only there, and on another site its levels may differ.", "Only the nearest neighbours are listed, so longer bonds may be left out.", "The remaining notes are on the crystal's structure and ground state.", "The gap in r²SCAN+rVV10 is typically 20 to 30% too narrow, by our tests.", "With spin–orbit coupling a gap in r²SCAN+rVV10 is usually too narrow, so it needn't be nearer the real one than the gap without."], "caution": "Some of these results are doubtful; see the notes after them.", "values": {"stable_charges": null, "transition_levels": null, "formation_energy_with_fermi_level_at_valence_band_top_eV": null, "formation_energy_with_fermi_level_in_mid_gap_eV": null}, "structure": {"cell": {"a": 8.071, "c": 12.424}, "sites": [["In", "8b", 0, 0.2342, 0], ["Te", "4a", 0, 0, 0.6119], ["Te", "8b", 0, 0.2385, 0.2251]], "relaxed_in": "r²SCAN+rVV10", "starting_structure": "a calculated one from the Alexandria database"}, "ground_state": {"method": "r²SCAN+rVV10", "program": "our DFT code", "energy_above_hull_meV_per_atom": 39, "magnetic_order": "none"}, "notes_on_the_results": {"notes": ["The band edges are HSE06's, by our DFT code, 1.9 eV apart. Aligned by the mean electrostatic potential, HSE06's valence-band top lies 0.21 eV below r²SCAN+rVV10's, and its conduction-band bottom 0.22 eV above r²SCAN+rVV10's, whose gap is 1.48 eV with the supercell's settings. These values leave out spin–orbit coupling, which narrows the ground state's gap by 0.21 eV. Unless it is said below, a deep level stays put while those edges move, so its depth changes by that edge's shift.", "The defect's levels aren't settled, since at a charge of +1 the whole cell rearranged. Started from the same rearrangement, the perfect supercell gains nothing that matters in PBEsol, so the rearrangement is the defect's own, and reaches too far for this cell.", "The study goes on without counting those runs of the defect, so none of the numbers below is settled. As the Fermi level rises through the gap, the defect's charge goes from 0 to −1. (0/−1) lies 0.67 eV above the valence-band top and 1.24 eV below the conduction-band bottom: its hole traps itself on and around one N (one with 3 In neighbours). That comes from the closed shell's own orbital, counted from the band edge, which avoids the self-interaction that spreads such a carrier. This level moves with that edge, so HSE06's shift is no part of its depth. A missing state could only deepen the acceptor level.", "At a charge of −1, it has 3 In at 2.08 to 2.12 Å, where Te had 3 In at 2.80 to 2.85 Å, and lies 0.7 Å off the site. At a charge of 0 the defect has the trapped hole. 55% of its orbital is on one N, with 23% on one Te nearby. The N's 3 bonds to In, of 2.08 to 2.12 Å, lengthen by 0.04 Å. The N moves 0.27 Å relative to those neighbours.", "Formation energy, not settled: 2.88 eV with the Fermi level in mid-gap (3.16 eV at the valence-band top and 1.92 eV at the conduction-band bottom), under the conditions of growth that favour the defect most, with chemical potentials, counted from the elements at 0 K, of −1.03 eV for N and −0.05 eV for Te, in equilibrium with N₂ gas at 1000 K and 1 bar, solid In₇Te₁₀ from the Materials Project and solid In₂Te₅ (structure by analogy). These energies put the crystal 33 meV per atom above its competing phases of other formulas, so it is taken as level with them, which narrows the chemical potentials' range or fixes them.", "At a charge of 0 the defect can capture an electron from the conduction-band bottom, which frees 1.24 eV. Its luminescence isn't settled, since its levels aren't, so these numbers are only for information. The atoms then move, by 4.4 amu^½ Å in mass-weighted distance, and give 0.42 eV to phonons, so the emission peaks at 0.82 eV. Of that relaxation, 0.07 eV is the correction for the cell's size, mostly for the ions' polarisation beyond it. The motion and its forces are only those within the cell. By the forces that set off that motion, the phonons' mean energy is 22 meV, and so the Huang–Rhys factor is 19. That makes the band 0.23 eV wide at half its height in the cold, and 0.36 eV at 300 K. The two states' parabolas cross 0.40 eV up, which is the classical barrier to capture without light. Any error in HSE06's gap passes into these energies.", "At a charge of +1 at least one starting structure didn't settle, or rearranged the whole cell, and is left out.", "These further numbers aren't settled. Another state at a charge of +1 isn't counted, since the whole cell rearranged. If it is counted, then by r²SCAN+rVV10's own states, at +1, 0 and −1, without the trapped one, the uncounted state at a charge of +1 misses being stable by 0.28 eV.", "The remaining notes are on the crystal's structure and ground state.", "The crystal lies 39 meV per atom above another structure of this formula, one from our own calculations in space group Cc."]}, "run_times": {"this_property": ["Our DFT code, r²SCAN single point, 2 runs (10 atoms): 11 s (3×3×3 k-mesh) and 19 s (5×5×5 k-mesh) on 4 vCPUs (AMD EPYC).", "Our DFT code, r²SCAN single point with band energies, 2 runs (10 atoms, 3×3×3 k-mesh): 14 s (bands at 8 k-points) and 30 s (bands at 37 k-points) on 4 vCPUs (AMD EPYC).", "Our DFT code, HSE06 single point with band energies (10 atoms, 3×3×3 k-mesh, bands at 1 k-point): 50 s on 16 vCPUs (AMD EPYC).", "Our DFT code, r²SCAN single point with band energies (10 atoms, 75 k-points, bands at 4 k-points): 13 s on 4 vCPUs (AMD EPYC).", "Our DFT code, r²SCAN DFPT Γ-point phonons, permittivity and Born charges with their ground state (10 atoms, 75 k-points, further k-points of its own for the field's response): 72 s on 16 vCPUs (AMD EPYC).", "pydefect, finite-size charge corrections, 18 runs: 2 to 4 s each on 4 vCPUs, summing to 51 s.", "Its runs, timed or not, include those on the perfect crystal, and any on an element, but not those behind its hull of competing phases."]}}